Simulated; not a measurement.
{"formula": "SrGeOS", "space_group": "Pbcm", "property": "Bader charges", "method": {"name": "r²SCAN, with Bader's analysis of the density", "program": "our DFT code", "known_error": "In our tests on over 100 crystals, our DFT code's and VASP's mean charges of an element differed by 0.01 e in the median, and by about 0.3 e at most, in perchlorates, where our DFT code's match a calculation with all the electrons."}, "notes": ["A Bader charge is not an oxidation state: in a salt it's usually smaller, and in an alloy it also counts how the atoms share the space.", "Our own script averages the atoms' charges, and gives any maximum of the density on a bond between two like atoms of a non-metal or metalloid to those atoms.", "The remaining notes are on the crystal's structure and ground state.", "The gap in r²SCAN is typically 20 to 30% too narrow, by our tests."], "values": {"mean_charges_e": {"Sr": 1.56, "Ge": 1.08, "O": -1.36, "S": -1.28}, "mean_basin_volumes_Å3": {"Sr": 18.5, "Ge": 20.3, "O": 15.3, "S": 33.1}}, "structure": {"cell": {"a": 8.048, "b": 7.515, "c": 5.763}, "sites": [["Sr", "4d", 0.1869, 0.0075, 0.25], ["Ge", "4d", 0.4031, 0.6171, 0.25], ["O", "4c", 0.6909, 0.25, 0], ["S", "4d", 0.1776, 0.4137, 0.25]], "relaxed_in": "r²SCAN", "starting_structure": "a calculated one from the Open Quantum Materials Database"}, "ground_state": {"method": "r²SCAN", "program": "our DFT code", "energy_above_hull_meV_per_atom": 105, "magnetic_order": "none"}, "run_times": {"this_property": ["Our DFT code, r²SCAN single point with Bader charges (16 atoms, 120 k-points): 26 s on 4 vCPUs (AMD EPYC)."]}}